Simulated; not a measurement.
{"property": "formation energy and charge levels of a defect in a 2D semiconductor or insulator", "host": "monolayer WS₂ (2H) under 2% biaxial tension", "formula": "WS2", "defect": "an interstitial of Ni inside the layer", "symbol": "Ni_i", "series": ["Interstitials in monolayer WS₂ under 2% biaxial tension, with what is put in changing", "Ni_i in monolayer WS₂, with the biaxial strain changing"], "method": "Plane-wave PAW DFT in our DFT code, on a free-standing monolayer that repeats only in its plane, with no symmetry and no vibrations. r²SCAN+rVV10 made 112 rough relaxations in a cell of 48 sites at one k-point, from different sites, remade bonds, random moves and net spins, and from the lowest neutral shapes among 120 relaxations in a learned potential. The search had no starts from the learned potential PET-MAD. In 3,051 other cases its starts gave a neutral form over 0.1 eV (4% of a typical gap) below the other first starts' in 1.0%, and such a form of another defect in 2.4%. That test covered only neutral states. r²SCAN+rVV10 relaxed the lowest few at each charge in the main cell of 108 sites at Γ, and HSE06, which has no dispersion here, relaxed the lowest few of those, and each charge's shape at the next. r²SCAN+rVV10 also tried HSE06's lowest. rev-vdW-DF2 relaxed only r²SCAN+rVV10's lowest, or failing that HSE06's. Each of these three functionals has its own lattice, which is strained and held. Forces were brought under 0.025 eV/Å. The charges from −2 to +2 were tried. The screened hybrid is a single point on HSE06's structure. It is r²SCAN with a share of exact exchange that follows the sheet's calculated screening, from 6% at short range to 100% at long range. Spin–orbit coupling is only in the values that name it, which are single points with any moment along the normal. Each listed charge's lowest state in the main cell was tested by our DFT code's search for lower electronic states. A charged cell is corrected to a lone defect by our own form of the dielectric-slab correction (after Komsa and others, Phys. Rev. X 4, 031044), with r²SCAN+rVV10's static polarisabilities and the far atoms' potentials.", "lab_check_and_known_error": "This kind missed its lab check for levels, sites and ionisation energies, and passed it for the type of doping. The levels were measured by tunnelling in Mo and W dichalcogenides on substrates, while these sheets are free, and are themselves uncertain by 0.1 to 0.35 eV. With spin–orbit shifts added, HSE06's one-electron levels missed 21 measured depths by 0.30 eV on average (14% of the gap, against a mark of 10%), mostly by being shallower, and ordered 87% of clearly different pairs rightly. Its charge transition levels missed 12 by 0.29 eV (15%), the screened hybrid's by 0.27 (14%), and both ordered only 55% rightly. HSE06 had the measured type of doping in 24 of 26 cases, and the site, shape or spin in 10 of 14, some of them measured on thicker crystals, and two hosts' ionisation energies missed by 3% on average. Before doubtful measurements were set aside those were 25 of 29, 10 of 15 and, for three hosts, 6%. No formation energy was checked against a measurement. In r²SCAN+rVV10, and mostly in Mo and W dichalcogenides, a cell about twice as large moved formation energies and levels by 0.02 eV on average (under 1% of the mean energy or gap), though a shallow carrier's can move by 0.2. In that functional VASP repeated 49 formation energies to 0.02 eV on average (0.7% of their mean size), and 99 levels to under 0.01 eV (0.3% of the gap). In 59 cases from across this kind, a search with three times the starts found an HSE06 state that was over 0.1 eV lower (4% of a typical gap) at 10 of 195 charges, by up to 0.85 eV, though at none in a Mo or W dichalcogenide.", "definitions": "A defect counts as named while its guests stay near their sites and no other atom leaves its own by most of a bond. Other defects of the same atoms, such as swaps, weren't searched in full. Charge transition levels are thermodynamic, between the lowest shapes and spins found at each charge, and include the weakly screened energy of charging a sheet in vacuum. Of the band gaps, only the screened hybrid's and G₀W₀'s have that energy too, so a level just beyond another method's edge (a negative depth) can be inside a free sheet's gap. The screened hybrid's depths can be a few tenths of an eV too large, as its gap is mostly wider than G₀W₀'s and lacks spin–orbit coupling. A substrate or a dielectric would narrow the gap, and make donors and acceptors shallower. A carrier spreads over the cell if its mean weight on the outer half of the atoms is over 60% of that on all. A charge that is only such a carrier isn't counted, and a method that doesn't hold a charge has no value for its levels. A defect that is positive at mid-gap acts as a donor, and one that is negative as an acceptor, while a neutral one may still be a deep trap. There two charges are given where a level lies within 0.1 eV, and a neutral defect's spread carrier counts as given up. The screening length is 2π times the in-plane polarisability. One-electron levels are Kohn–Sham eigenvalues above that method's valence band, aligned by the far atoms with no charge correction. They're among the ten bands on either side of the last filled one, less those that spread over the cell. Without spin or spin–orbit coupling each holds two electrons. HSE06's solid reservoirs have r²SCAN+rVV10's cells, which are scaled to its own minimum unless they hold layers, chains or molecules. In a limit that is rich in one of the host's elements, the monolayer sets the other's, and no further compound is considered. A method in which the monolayer is unstable against its elements has no such limits. Heights count from the bent sheet, and nearest atoms are in Å from the defect's middle, with z along the normal. Moments are Hirshfeld's. A small v is a vacancy.", "notes": ["The functionals differ over magnetic metals, and HSE06 suits them least, so formation energies from metallic Ni are less sure, though the levels don't rest on that. In HSE06, r²SCAN+rVV10 and rev-vdW-DF2 that metal has 0.9, 0.7 and 0.6 μB, and a cohesion of 3.4, 4.8 and 4.9 eV an atom.", "In HSE06 and r²SCAN+rVV10 neutral Ni_i is metastable, since the same atoms are lower as another defect, which is described at the end. No barrier between them was calculated, and no other neutral value is of that form.", "Ni_i(0) ended with other moments in r²SCAN+rVV10 with spin–orbit coupling than it started with.", "In r²SCAN+rVV10 the level to the charge +2 lies well inside the valence band, and isn't listed.", "At the charge -1 the atoms ended in HSE06 as another defect than when neutral, or didn't settle, so the levels and the stable charges leave it out.", "At the charge -2 the atoms ended in HSE06 as another defect than when neutral, or didn't settle, so the levels and the stable charges leave it out."], "host_values": {"lattice_constants_Å": {"HSE06": [3.222], "r²SCAN+rVV10": [3.233], "rev-vdW-DF2": [3.237]}, "bonds_in_HSE06_Å": {"W–S": [2.41]}, "band_gap_eV": {"HSE06": 1.87, "screened hybrid": 2.42, "r²SCAN+rVV10": 1.47, "rev-vdW-DF2": 1.45, "r²SCAN+rVV10 with spin–orbit coupling": 1.43}, "valence_band_from_the_vacuum_eV": {"HSE06": -6.02, "screened hybrid": -6.32, "r²SCAN+rVV10": -5.82, "rev-vdW-DF2": -5.87, "r²SCAN+rVV10 with spin–orbit coupling": -5.79}, "static_screening_length_in_r²SCAN+rVV10_Å": 39.2, "formation_energy_eV_per_formula_unit": {"HSE06": -2.7, "r²SCAN+rVV10": -2.51, "rev-vdW-DF2": -2.45}}, "formation_energy_when_neutral_eV": {"caution": "Some of these results are doubtful; see the notes after them.", "from fcc Ni": {"HSE06": 5.47, "r²SCAN+rVV10": 5.36, "rev-vdW-DF2": 5.29}, "notes_on_the_results": {"caution": ["At the charge 0 the same atoms were 3.8 eV lower as another defect, in HSE06, which isn't counted."]}}, "energy_released_as_the_free_neutral_atom_joins_the_sheet_eV": {"HSE06": -2.1, "r²SCAN+rVV10": -0.51, "rev-vdW-DF2": -0.41}, "charge_with_the_Fermi_level_at_mid_gap": {"screened hybrid": "0", "rev-vdW-DF2": "0"}, "charges_stable_within_the_gap": {"HSE06": [1, 0], "screened hybrid": [1, 0]}, "charge_transition_levels": [{"transition": "(+1/0)", "caution": "Some of these results are doubtful; see the notes after them.", "from_the_vacuum_eV": {"HSE06": -5.51, "screened hybrid": -5.41, "r²SCAN+rVV10": -5.39, "rev-vdW-DF2": -5.36, "r²SCAN+rVV10 with spin–orbit coupling": -5.57}, "above_the_valence_band_eV": {"HSE06": 0.52, "screened hybrid": 0.91, "r²SCAN+rVV10": 0.43, "rev-vdW-DF2": 0.51, "r²SCAN+rVV10 with spin–orbit coupling": 0.22}, "below_the_conduction_band_eV": {"HSE06": 1.36, "screened hybrid": 1.51, "r²SCAN+rVV10": 1.04, "rev-vdW-DF2": 0.94, "r²SCAN+rVV10 with spin–orbit coupling": 1.21}, "notes_on_the_results": {"caution": ["At the charge +1 the same atoms were 3.0 eV lower as another defect, in r²SCAN+rVV10's rough search, which isn't counted. At the charge 0 the same atoms were 3.8 eV lower as another defect, in HSE06, which isn't counted."]}}], "agreement_of_the_methods": "HSE06, r²SCAN+rVV10 and rev-vdW-DF2 agree on the sign of the formation energy from the elements, and span 0.18 eV, or 3% of the largest. screened hybrid and rev-vdW-DF2 agree on its charge at mid-gap. From the vacuum, the 4 functionals' (+1/0) levels span 0.15 eV, or 8% of HSE06's gap.", "states": [{"charge": 1, "method": "HSE06", "net_spin_μB": 1, "structure": "One W lies 0.70 Å along the normal and 0.88 Å sideways from a site of W, with 1 Ni at 2.26 Å, 6 S at 2.31 (×2), 2.62 (×3) and 2.88 Å and 4 W at 2.73 (×2) and 3.51 (×2) Å. From it, that site's other neighbours are 1 S at 4.30 Å. One Ni lies 0.92 Å along the normal and 0.61 Å sideways from a site of W, with 4 S at 2.09, 2.28 (×2) and 2.39 Å and 3 W at 2.26 and 2.84 (×2) Å. The sheet bends by 0.2 Å across the cell.", "largest_moments_μB": ["W 0.34", "Ni -0.24", "W 0.20", "W 0.20", "W 0.12", "W 0.12", "S 0.07"], "Bader_charges_e": ["W +1.31", "Ni +0.26"], "one_electron_levels_in_the_gap_eV": {"HSE06": ["0.08: up, filled, 59% on W, 38% on S", "1.30: up, empty, 65% on W, 25% on S, 9% on Ni", "1.53: up, empty, 64% on W, 32% on S", "1.61: up, empty, 36% on W, 34% on S, 30% on Ni", "0.82: down, empty, 58% on W, 37% on S, 5% on Ni", "1.32: down, empty, 51% on W, 35% on S, 14% on Ni", "1.67: down, empty, 61% on W, 31% on S, 8% on Ni", "1.78: down, empty, 76% on W, 22% on S"], "r²SCAN+rVV10 with spin–orbit coupling": ["0.10: filled", "0.44: empty", "0.84: empty", "0.89: empty", "0.97: empty", "1.13: empty", "1.24: empty", "1.29: empty"]}, "charge_correction_eV": 0.77, "nearest_atoms": ["W -0.69 0.40 0.76", "Ni 0.61 -0.35 -0.94", "S 1.54 -0.89 1.20", "S 2.15 -1.24 -2.03", "S 0.06 1.83 -1.31", "S -1.56 -0.97 -1.31", "S 0.17 2.24 1.86", "S -1.86 -1.26 1.86", "W -1.48 2.94 0.17", "W -3.29 -0.19 0.17", "W 1.74 -2.85 -0.21", "W 3.34 -0.08 -0.21", "S -3.05 1.76 1.68", "W 1.73 2.84 0.05", "W -1.60 -2.92 0.05", "S -3.09 1.78 -1.32", "S 3.29 1.87 -1.60", "S 0.02 -3.78 -1.60"]}, {"charge": 0, "method": "HSE06", "net_spin_μB": 2, "structure": "One W lies 0.61 Å along the normal and 1.00 Å sideways from a site of W, with 1 Ni at 2.29 Å, 6 S at 2.32, 2.34, 2.57, 2.61, 2.66 and 2.78 Å and 4 W at 2.66, 2.69, 3.47 and 3.63 Å. From it, that site's other neighbours are 1 S at 4.34 Å. One Ni lies 0.95 Å along the normal and 0.60 Å sideways from a site of W, with 4 S at 2.09, 2.31 (×2) and 2.33 Å and 3 W at 2.29, 2.82 and 2.95 Å. The sheet bends by 0.2 Å across the cell.", "largest_moments_μB": ["Ni 0.72", "W 0.35", "W 0.31", "W 0.18", "W 0.16", "S 0.10", "W -0.07"], "Bader_charges_e": ["W +1.32", "Ni +0.35"], "one_electron_levels_in_the_gap_eV": {"HSE06": ["0.19: up, filled, 59% on W, 37% on S", "0.52: up, filled, 57% on W, 35% on S, 8% on Ni", "1.45: up, empty, 66% on W, 27% on S, 7% on Ni", "1.79: up, empty, 67% on W, 30% on S", "1.09: down, empty, 57% on W, 36% on S, 7% on Ni", "1.87: down, empty, 75% on W, 24% on S"], "r²SCAN+rVV10 with spin–orbit coupling": ["0.43: filled", "0.47: filled", "0.95 (×2): empty", "1.20: empty", "1.36: empty"]}, "nearest_atoms": ["W -0.74 0.44 0.66", "Ni 0.65 -0.34 -0.99", "S 1.49 -0.93 1.10", "S 2.16 -1.33 -2.04", "S -1.52 -1.05 -1.34", "S 0.02 1.86 -1.34", "S 0.18 2.20 1.86", "S -1.80 -1.31 1.79", "W -1.48 2.95 0.17", "W -3.28 -0.25 0.13", "S -3.02 1.69 1.65", "W 3.36 -0.13 -0.23", "W 1.75 -2.96 -0.20", "W 1.74 2.79 0.04", "S -3.07 1.75 -1.33", "W -1.57 -3.03 0.03", "S 3.30 1.82 -1.61", "S 0.04 -3.88 -1.60"], "next_states_found": [{"higher_by_eV": {"HSE06": 0.05}, "net_spin_μB": 2, "structure": "One W lies 0.24 Å from the sheet's middle plane, in a hollow, with 1 Ni at 2.32 Å, 6 S at 2.39 (×2), 2.46 (×2), 2.60 and 2.65 Å and 4 W at 2.51 (×2) and 3.65 (×2) Å. One Ni lies 0.79 Å along the normal and 0.63 Å sideways from a site of W, with 4 S at 2.11, 2.23 and 2.43 (×2) Å and 3 W at 2.32 and 2.84 (×2) Å. From it, that site's other neighbours are 2 S at 3.59 Å. The sheet bends by 0.2 Å across the cell."}, {"higher_by_eV": {"HSE06": 0.33}, "net_spin_μB": 4, "structure": "One W lies 0.57 Å along the normal and 0.98 Å sideways from a site of W, with 6 S at 2.35 (×2), 2.53, 2.58 (×2) and 2.78 Å, 1 Ni at 2.43 Å and 4 W at 2.69 (×2) and 3.57 (×2) Å. From it, that site's other neighbours are 1 S at 4.34 Å. One Ni lies 1.29 Å along the normal and 0.49 Å sideways from a site of W, with 4 S at 2.10, 2.26 (×2) and 2.49 Å and 3 W at 2.43 and 3.09 (×2) Å. The sheet bends by 0.2 Å across the cell."}]}], "lowest_neutral_shapes_of_the_search": [{"method": "r²SCAN+rVV10, roughly, in the small cell", "above_the_lowest_eV": 0.0, "net_spin_μB": 2, "structure": "One W lies 0.67 Å along the normal and 0.96 Å sideways from a site of W, with 1 Ni at 2.25 Å, 6 S at 2.31 (×2), 2.63 (×3) and 2.85 Å and 4 W at 2.68, 2.71, 3.45 and 3.61 Å. From it, that site's other neighbours are 1 S at 4.31 Å. One Ni lies 0.87 Å along the normal and 0.62 Å sideways from a site of W, with 4 S at 2.10, 2.25, 2.29 and 2.34 Å and 4 W at 2.25, 2.75, 2.97 and 3.34 Å. The sheet bends by 0.2 Å across the cell."}, {"method": "r²SCAN+rVV10, roughly, in the small cell", "above_the_lowest_eV": 0.22, "net_spin_μB": 2, "structure": "One W lies 0.29 Å along the normal and 1.35 Å sideways from a site of W, with 1 Ni at 2.29 Å, 7 S at 2.38 (×2), 2.48 (×2), 2.66, 2.73 and 3.11 Å and 4 W at 2.51 (×2) and 3.62 (×2) Å. From it, that site's other neighbours are 1 S at 4.39 Å. One Ni lies 0.79 Å along the normal and 0.61 Å sideways from a site of W, with 4 S at 2.11, 2.21, 2.36 and 2.41 Å and 3 W at 2.29, 2.81 and 2.84 Å. The sheet bends by 0.2 Å across the cell."}, {"method": "r²SCAN+rVV10, roughly, in the small cell", "above_the_lowest_eV": 0.87, "net_spin_μB": 0, "structure": "One Ni lies in the sheet's middle plane, in a hollow, with 2 S at 2.03 Å and 4 W at 2.03, 2.35, 2.41 and 3.40 Å. Of the host's atoms, these have drawn together: W–W from 3.23 to 2.81 Å and W–W from 3.23 to 2.82 Å. Of the host's atoms, these have drawn apart: S–W from 2.42 to 3.49 Å and S–W from 2.42 to 3.50 Å."}], "the_same_neutral_atoms_as_another_defect": {"lower_by_eV": {"HSE06": 3.84, "r²SCAN+rVV10": 3.57}, "method": "HSE06", "net_spin_μB": 0, "structure": "One Ni lies 0.95 Å beyond the sheet's outer plane of atoms, in line with a site of W along the normal, with 3 S at 2.13 Å and 1 W at 2.50 Å."}, "run_times": ["r²SCAN+rVV10 single point in our DFT code (48 atoms): 14 s on 4 vCPUs (AMD EPYC).", "r²SCAN+rVV10 rough relaxations of the search, up to eight in turn, in our DFT code, 25 runs (49 atoms): 83 to 2,039 s each on 4 vCPUs (AMD EPYC 9755).", "relaxations with a learned potential, and not DFT (49 atoms): 11 s on one shared H100.", "r²SCAN+rVV10 single point in our DFT code, 4 runs (108 to 109 atoms): 24 to 116 s each on 16 vCPUs (AMD EPYC, AMD EPYC 9755, Intel Xeon 6975P-C).", "r²SCAN+rVV10 relaxation in our DFT code, 12 runs (109 atoms): 71 to 290 s each on 16 vCPUs (AMD EPYC 9755, Intel Xeon 6975P-C).", "HSE06 single point in our DFT code (108 atoms): 12 s on one H200.", "HSE06 relaxation in our DFT code, 11 runs (109 atoms): 14 to 60 s each on one H100.", "r²SCAN+rVV10 search for a lower electronic state in our DFT code, 3 runs (109 atoms): 511 to 729 s each on 16 vCPUs (AMD EPYC 9755).", "HSE06 search for a lower electronic state in our DFT code, 4 runs (109 atoms): 38 to 78 s each on one H100.", "screened hybrid single point in our DFT code (108 atoms): 218 s on 32 vCPUs (AMD EPYC).", "screened hybrid single point with a search for a lower electronic state in our DFT code, 2 runs (109 atoms): 94 to 96 s each on one H100.", "rev-vdW-DF2 single point in our DFT code (108 atoms): 20 s on 16 vCPUs (AMD EPYC).", "rev-vdW-DF2 relaxation with a search for a lower electronic state in our DFT code, 2 runs (109 atoms): 289 to 310 s each on 16 vCPUs (AMD EPYC 9755).", "r²SCAN+rVV10 spin–orbit single point in our DFT code (108 atoms): 127 s on 32 vCPUs (Intel Xeon).", "r²SCAN+rVV10 spin–orbit single point with a search for a lower electronic state in our DFT code, 2 runs (109 atoms): 33 to 86 s each on one H100."]}